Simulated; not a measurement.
{"formula": "CsLiCu2I4", "space_group": "I222", "property": "band gap", "method": {"name": "HSE06, without phonons or spin–orbit coupling, but for the values that name the coupling", "program": "dft", "known_error": "In our tests on 80 compounds of Cu or Ag, HSE06 missed the measured gap by 0.35 eV on average, and was usually too narrow."}, "notes": ["HSE06's band edges were sought on its k-mesh, at points where the ground state's bands lie at or near their edges, and where its own levels pointed to a narrower gap. So a place that symmetry doesn't fix is usually taken from those bands, and is only rough.", "The change that spin–orbit coupling makes to the gap is from HSE06 made self-consistent with it.", "Coordinates of k are in the reciprocal axes of the conventional cell.", "The remaining notes are on the crystal's structure and ground state.", "r²SCAN binds monovalent Cu in halides too weakly against divalent Cu and the metal, by 0.3 to 0.5 eV for each Cu atom in our tests against measurement. So it makes the real CuCl, CuBr and CuI unstable, and halides with less Cu too stable."], "values": {"band_gap_eV": 3.84, "gap_type": "indirect", "valence_top_at": "zone-boundary point k = (0, 0, 1)", "conduction_bottom_at": "Γ", "least_direct_gap_eV": 4.26, "least_direct_gap_at": "near k = (0.73, 0, 0)", "band_gap_with_spin_orbit_eV": 3.8, "least_direct_gap_with_spin_orbit_eV": 4.16}, "structure": {"cell": {"a": 7.184, "b": 8.926, "c": 9.338}, "sites": [["Cs", "2a", 0, 0, 0], ["Li", "2c", 0, 0, 0.5], ["Cu", "4j", 0, 0.5, 0.1337], ["I", "8k", 0.2381, 0.1705, 0.3329]], "relaxed_in": "r²SCAN+rVV10", "starting_structure": "a calculated one from the Alexandria database"}, "ground_state": {"method": "r²SCAN+rVV10", "program": "dft", "energy_above_hull_meV_per_atom": 73, "band_gap_eV": 2.79, "band_gap_with_spin_orbit_eV": 2.78, "magnetic_order": "none"}, "run_times": {"this_property": ["HSE06 single point with band energies, 2 runs (8 atoms): 13 s (16 k-points, bands at 1 k-point) and 39 s (45 k-points, bands at 8 k-points) on 16 vCPUs (Intel Xeon).", "HSE06+SOC single point with band energies (8 atoms, 16 k-points, bands at 1 k-point): 1.9 min on 16 vCPUs (Intel Xeon).", "Together these used 44 vCPU-minutes."]}}